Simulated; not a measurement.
{"formula": "Li5Hf2F13", "space_group": "C2/m", "property": "spin–orbit splittings at the band edges", "method": {"name": "r²SCAN with spin–orbit coupling", "program": "dft", "known_error": "In our tests on 11 semiconductors with no atom heavier than tellurium, r²SCAN's split-off energies were typically 5% under the measured ones (in Carrier and Wei, arXiv:cond-mat/0403409), while its gaps are usually too narrow, and its spin splittings have had only one test against measurement (Sakano et al., arXiv:1205.3005)."}, "notes": ["The bands, and so the gap, were made self-consistent with spin–orbit coupling, with no atom moved.", "The crystal has an inversion, which with time reversal keeps every level twofold, so no band's spins are split.", "Coordinates of k are in the reciprocal axes of the conventional cell.", "The remaining notes are on the crystal's structure and ground state.", "The gap of a halide in r²SCAN is typically 25 to 35% too narrow, by our tests."], "values": {"r²SCAN_gap_without_the_coupling_eV": 7.72, "r²SCAN_gap_with_the_coupling_eV": 7.69, "valence_top_at": "near k = (0.78, 0, −0.44)", "conduction_bottom_at": "zone-boundary point k = (1, 0, 0)", "valence_spin_splitting_meV": 0, "valence_spin_splitting_coefficient_α_eV_Å": 0, "conduction_spin_splitting_meV": 0, "conduction_spin_splitting_coefficient_α_eV_Å": 0}, "structure": {"cell": {"a": 11.243, "b": 5.188, "c": 7.936, "beta": 102.3}, "sites": [["Li", "2a", 0, 0, 0], ["Li", "4i", 0.1717, 0, 0.3961], ["Li", "4i", 0.3009, 0, 0.8217], ["Hf", "4i", 0.4207, 0, 0.2407], ["F", "2d", 0, 0.5, 0.5], ["F", "8j", 0.0643, 0.2515, 0.2642], ["F", "8j", 0.1277, 0.263, 0.9655], ["F", "8j", 0.1959, 0.2561, 0.6666]], "relaxed_in": "r²SCAN", "starting_structure": "a guess, made by putting other elements into another crystal's structure, and relaxing or resizing it with learned potentials"}, "ground_state": {"method": "r²SCAN", "program": "dft", "energy_above_hull_meV_per_atom": 69, "magnetic_order": "none"}, "notes_on_the_results": {"notes": ["Without the coupling, neither edge is a threefold level that lies clear of the other bands, so no split-off energy is given."]}, "run_times": {"this_property": ["r²SCAN+SOC single point with band energies (20 atoms, 50 k-points, with a search for the band edges over many further k-points): 24 s on 16 vCPUs (Intel Xeon)."]}}